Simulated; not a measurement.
{"formula": "Pa2H2SeS", "space_group": "P-3m1", "property": "Bader charges", "method": {"name": "r²SCAN, with Bader's analysis of the density", "program": "our DFT code", "known_error": "In our tests on over 100 crystals, our DFT code's and VASP's mean charges of an element differed by 0.01 e in the median, and by about 0.3 e at most, in perchlorates, where our DFT code's match a calculation with all the electrons."}, "notes": ["A Bader charge is not an oxidation state: in a salt it's usually smaller, and in an alloy it also counts how the atoms share the space.", "Our own script averages the atoms' charges, and gives any maximum of the density on a bond between two like atoms of a non-metal or metalloid to those atoms.", "Electrons between the atoms, as in an electride, count as an atom's unless the density has a maximum there.", "The values leave out spin–orbit coupling.", "The remaining notes are on the crystal's structure and ground state.", "Few compounds of Pa have been made, so a missing competing phase is likelier than usual.", "A partly filled 5f shell has several states in r²SCAN, and a calculation can end in one that is up to 0.1 eV per atom above the lowest, with another gap and another ranking of the magnetic orders. In our tests, r²SCAN's volumes for metals with moments on uranium, plutonium or americium ran from 6% too small to 15% too large.", "The ground state's moments on protactinium are the spins alone, without the orbital moments that spin–orbit coupling brings. The real moments on protactinium, and their order, may be quite different, and in many such metals they vanish.", "DFT can miss strong correlation in the 5f bands of protactinium, so the real states at the Fermi level may be quite different.", "r²SCAN can give a metal moments that are too large, or that the real one lacks, and can choose the wrong order."], "caution": "The crystal's structure or ground state is in some doubt; see the notes after the results.", "values": {"mean_charges_e": {"Pa": 1.92, "H": -0.6, "Se": -1.2, "S": -1.43}, "mean_basin_volumes_Å3": {"Pa": 19.6, "H": 6.2, "Se": 25.6, "S": 21.5}}, "structure": {"cell": {"a": 3.845, "c": 7.714}, "sites": [["Pa", "2d", "1/3", "2/3", 0.2681], ["H", "2d", "1/3", "2/3", 0.7451], ["Se", "1a", 0, 0, 0], ["S", "1b", 0, 0, 0.5]], "relaxed_in": "r²SCAN", "starting_structure": "a calculated one from the Alexandria database"}, "ground_state": {"method": "r²SCAN", "program": "our DFT code", "energy_above_hull_meV_per_atom": 0, "magnetic_order": "antiferromagnetic", "kind_of_order_is_decided_in_this_method": false}, "notes_on_the_results": {"notes": ["The remaining notes are on the crystal's structure and ground state.", "The magnetic order is undecided, since the lowest states are too close to rank with confidence.", "Spin–orbit coupling takes the ground state's density of states at the Fermi level from 0.63 to 0.84 per eV per atom. So large a change may come from a sharp peak, and is then unreliable."]}, "run_times": {"this_property": ["Our DFT code, r²SCAN single point with Bader charges (12 atoms, 676 k-points, spin-polarised): 39 s on 16 vCPUs (Intel Xeon)."]}}